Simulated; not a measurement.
{"formula": "K3LiP2O7", "space_group": "C222_1", "property": "spin–orbit splittings at the band edges", "method": {"name": "r²SCAN with spin–orbit coupling", "program": "dft", "known_error": "In our tests on 11 semiconductors with no atom heavier than tellurium, r²SCAN's split-off energies were typically 5% under the measured ones (in Carrier and Wei, arXiv:cond-mat/0403409), while its gaps are usually too narrow, and its spin splittings have had only one test against measurement (Sakano et al., arXiv:1205.3005)."}, "notes": ["The bands, and so the gap, were made self-consistent with spin–orbit coupling, with no atom moved.", "Coordinates of k are in the reciprocal axes of the conventional cell.", "The remaining notes are on the crystal's structure and ground state.", "The gap in r²SCAN is typically 20 to 30% too narrow, by our tests."], "values": {"r²SCAN_gap_without_the_coupling_eV": 5.79, "r²SCAN_gap_with_the_coupling_eV": 5.79, "valence_top_at": "near k = (0.28, 0, 0)", "conduction_bottom_at": "Γ", "valence_spin_splitting_meV": 3, "conduction_spin_splitting_meV": 0, "conduction_spin_splitting_coefficient_α_eV_Å": "under 0.05"}, "structure": {"cell": {"a": 6.051, "b": 9.304, "c": 13.319}, "sites": [["K", "4a", 0.1345, 0, 0], ["K", "8c", 0.1201, 0.3437, 0.1234], ["Li", "4b", 0, 0.9892, 0.25], ["P", "8c", 0.134, 0.3078, 0.8447], ["O", "4b", 0, 0.6223, 0.25], ["O", "8c", 0.0192, 0.3235, 0.5659], ["O", "8c", 0.1577, 0.1001, 0.3523], ["O", "8c", 0.1865, 0.1521, 0.8187]], "relaxed_in": "r²SCAN", "starting_structure": "a calculated one from the Materials Project"}, "ground_state": {"method": "r²SCAN", "program": "dft", "energy_above_hull_meV_per_atom": 0, "magnetic_order": "none"}, "notes_on_the_results": {"notes": ["Without the coupling, neither edge is a threefold level that lies clear of the other bands, so no split-off energy is given.", "Spins at the valence edge: the band's two branches lie 3.1 meV apart. The edge is a valley away from the k-points at which time reversal makes them meet, so it has no linear coefficient.", "Spins at the conduction edge: the band's two branches lie within 1 meV of each other. Near Γ they have no splitting that is linear in k, or one with a coefficient under 0.05 eV Å."]}, "run_times": {"this_property": ["r²SCAN+SOC single point with band energies (26 atoms, 24 k-points, with a search for the band edges over many further k-points): 99 s on 16 vCPUs (AMD EPYC)."]}}